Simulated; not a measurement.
{"property": "capture of carriers at a defect's level", "host": "diamond", "formula": "C", "space_group": "Fd-3m", "defect": "Be on a site of C next to a vacancy of C", "symbol": "Be_C–v_C", "level": "(-1/-2)", "series": ["Capture at the levels of Be_C–v_C in diamond", "Capture at the (-1/-2) level of Be_C in diamond, alone and with a neighbouring defect", "Capture at the (-1/-2) level of v_C in diamond, alone and with a neighbouring defect"], "method": "Every value is calculated by DFT, and not measured, in our plane-wave PAW DFT code. Each is under its method's name: the screened hybrid HSE06; DD-r²SCAN, which is r²SCAN with a share of 1/ε∞ = 0.173 of unscreened exact exchange; the middle-range hybrid HISS; or plain r²SCAN, whose gap is too narrow. The cell has 216 sites, on r²SCAN's lattice, with a shifted 2×2×2 k-mesh and smooth cutoffs centred on 390 eV (HSE06, DD-r²SCAN, HISS and r²SCAN). Each charge's start came from a search of many sites, shapes and spins in r²SCAN and HSE06, on an earlier build. HSE06 relaxed those starts. To find two states that a downhill path joins, one charge's structure is then given the other charge and relaxed. Each method relaxed both states at those spins, and followed each along the line through the minima, with closed shells kept unpolarised. Lower electronic states were searched for at both minima's structures, and not at the other points. The points take a looser SCF tolerance than the default, which moved a test's energy by under 0.2 meV. Where the carrier leaves its orbital on the defect, the difference of the two curves is extended as a straight line. Levels have Kumagai and Oba's correction (Phys. Rev. B 89, 195205), and count from that method's own band edges. Cross-sections follow Alkauskas, Yan and Van de Walle (Phys. Rev. B 90, 075202), on each method's anharmonic curves. All take HSE06's electron–phonon coupling with the bands within 26 meV of the edge, uncorrected for the cell's charge, and a point charge's Sommerfeld factor at HSE06's harmonic mean mass. That analysis is by our own code. There is no spin–orbit coupling, dispersion term, vibrational entropy or narrowing of the gap by vibrations.", "lab_check": {"result": "This kind missed most of the marks that were set before it was compared with measurements. Only its levels passed. The figures are HSE06's, mostly for Si, Ge and GaN, and no gate oxide or silicon nitride was checked.", "levels": "Passed in HSE06 and DD-r²SCAN, and missed in the other two. 55 of 57 were found, and missed by 0.13 eV on average (10% of the gap), and by up to 0.67. DD-r²SCAN's missed by 0.13, HISS's by 0.18 and r²SCAN's by 0.28. Differences within a host missed by 0.14 eV, which is 90% of their mean size, though those over 0.2 eV had the right sign in 93% of pairs. The only three in oxides (Ga₂O₃ and ZnO) were all about 0.4 eV too shallow (34 to 71% of their depth). HSE06's gaps of GaN and AlN are 8% too narrow, and the other hybrids' 5 to 16% too wide. Oxides' gaps may be further off.", "relaxation_energies": "Missed. 20 were too large by 0.17 eV on average (53% of the measured mean), as an offset and not a factor, and the other hybrids' were larger still. In GaN about 0.07 eV of that comes from how the measured ones are defined. Changes within a host were good to 28%, and those over 0.1 eV had the right sign in 96% of pairs. Ten phonon energies were 37% too low, largely as they leave out the ions beyond the cell.", "light": "Missed. All 16 energies were too low, by 0.45 eV on average (17%; DD-r²SCAN's missed by 12% and HISS's by 11%) and by up to 1.3 in ZnO, though changes over 0.2 eV within a host all had the right sign. Ten widths in GaN were within 11% on average, but their order was unreliable.", "cross_sections": "Missed badly. 30 of 44 got a value. The 16 that release under three times their relaxation energy were off by a median factor of 10, and by up to 10⁵. The other 14 were off by a median factor of about 6,000, and by up to 10¹⁰ or more, nearly all too low, as were all 7 at attractive centres.", "barriers": "Missed. The cross-sections' own had a value for only 11, which missed by 0.02 eV on average, or as much as their size. Of the 16 classical barriers on the curves, 8 were under 0.1 eV, and the rest were 0.12 to 2.3 eV. So a high barrier or a small cross-section here doesn't show that the real capture is slow."}, "known_error": "A random sample, of 69 levels of 25 defects, was repeated in HSE06 in a cell about twice as large, at one k-point. In gaps over 2 eV the levels moved by 0.3% of the gap on average, the relaxation energies by 1.5% of their mean and the barriers by 5% of theirs. In narrower gaps those were 1.3%, 7% and 27%, the last mostly in a few cases. Cross-sections typically moved under twofold, but at worst by over 10⁵ (in Ge). By the later, fuller set of those repeats, about one in nine distances between the minima, and one in seven Huang–Rhys factors, moved by 10% or more. Searching 26 crossings in all coordinates changed their barriers by about 20% of their mean, and lowered 5 by over 0.1 eV. In a small cell, VASP's HSE06 repeated 172 sums of the two relaxation energies to 0.3% of their mean in the wider gaps, and to 0.5% in the narrower. In one more it ended in another electronic state, and was 55% higher. A barrier that rests on an extended curve is rough. Searching 61 defects again, with three times the random moves, found a lower state at 7 of their 183 stable charges (4%).", "definitions": "Q is the mass-weighted distance along the straight line from the higher charge's minimum (x = 0) to the lower's (x = 1). A charge's relaxation energy is its energy at the other's structure above its own minimum. Its phonon energy is from the cell's curvature along Q about that minimum, and its Huang–Rhys factor counts the phonons in its relaxation. A barrier on the curves is the least classical energy at which the two states meet, with the carrier at its band's edge. Tunnelling or a crossing off the line can make a real activation energy far lower, and a repulsive centre's field adds to it. Marcus's is (released − λ)²/4λ, for the mean relaxation energy λ, where the two are within twofold. A capture is inverted if it releases more than the final charge's relaxation energy. Light's energies are vertical ones, between the level and that band's edge. They're given where they lie in the gap and both charges keep the carrier on the defect, and don't show that it glows. A width is at half height, for a Gaussian. It takes one vibration along the line for all those in the cell, and so is narrower than they would give wherever soft and stiff ones both take part. A cross-section is for direct capture by many phonons alone, into one final structure, and is the coefficient over √(3kT/m), with the density-of-states mass. It leaves out capture through excited or hydrogen-like states, other vibrations, Auger capture and light, so a real one can be far larger. The carrier is taken to be in its band, though many oxides trap holes by themselves. A host's atom between the sites, with an empty site beside it, has sometimes just swung aside by about 1 Å, with its bonds whole. A small v is a vacancy.", "notes_with_values_in_HSE06_unless_they_name_another_method": ["Some of these results are doubtful; see the notes after them."], "band_gap_eV": {"HSE06": 5.29, "DD-r²SCAN": 5.59, "HISS": 6.02, "r²SCAN": 4.36}, "level_above_valence_band_eV": {"HSE06": 2.67, "DD-r²SCAN": 2.68, "HISS": 2.76, "r²SCAN": 2.32}, "distance_between_the_minima_u½Å": {"HSE06": 0.54, "DD-r²SCAN": 0.65, "HISS": 0.83, "r²SCAN": 0.55}, "longest_move_of_an_atom_Å": {"HSE06": 0.14, "DD-r²SCAN": 0.19, "HISS": 0.26, "r²SCAN": 0.16}, "states": [{"charge": -1, "net_spin_μB": 1, "structure_in_HSE06": "One Be lies 0.44 Å from a 4-fold site of C, with 5 C at 1.73 to 2.18 Å. A 4-fold site of C is empty, 1.11 Å from the Be.", "relaxation_energy_eV": {"HSE06": 0.08, "DD-r²SCAN": 0.08, "HISS": 0.0, "r²SCAN": 0.09}, "phonon_energy_meV": {"HSE06": 55, "DD-r²SCAN": 54, "HISS": 60, "r²SCAN": 52}, "Huang_Rhys_factor": {"HSE06": 1.5, "DD-r²SCAN": 1.5, "HISS": 0.0039, "r²SCAN": 1.8}}, {"charge": -2, "net_spin_μB": 2, "structure_in_HSE06": "One Be lies 0.30 Å from a 4-fold site of C, with 3 C at 1.72 Å. A 4-fold site of C is empty, 1.24 Å from the Be.", "relaxation_energy_eV": {"HSE06": 0.13, "DD-r²SCAN": 0.2, "HISS": 0.39, "r²SCAN": 0.12}, "phonon_energy_meV": {"HSE06": 64, "DD-r²SCAN": 68, "HISS": 80, "r²SCAN": 61}, "Huang_Rhys_factor": {"HSE06": 2.1, "DD-r²SCAN": 2.9, "HISS": 4.9, "r²SCAN": 1.9}}], "electron_capture": {"reaction": "Be_C–v_C(-1) + e⁻ → Be_C–v_C(-2)", "centre": "repulsive", "energy_released_eV": {"HSE06": 2.62, "DD-r²SCAN": 2.9, "HISS": 3.26, "r²SCAN": 2.04}, "barrier_on_the_curves_eV": {"HSE06": "not found, as the level stops moving", "DD-r²SCAN": "not found, as the level stops moving", "HISS": "not found, as the level stops moving", "r²SCAN": "not found, as the level stops moving"}, "Marcus's_barrier_eV": {"HSE06": "over 2.5", "r²SCAN": "over 2.5"}, "emitted_light_eV": {"HSE06": 2.49, "DD-r²SCAN": 2.7, "HISS": 2.86, "r²SCAN": 1.92}, "its_width_at_0_K_eV": {"HSE06": 0.21, "DD-r²SCAN": 0.26, "HISS": 0.34, "r²SCAN": 0.18}, "absorbed_light_that_frees_the_carrier_eV": {"HSE06": 2.7, "DD-r²SCAN": 2.99, "HISS": 3.26, "r²SCAN": 2.13}, "no_cross_section": "The curves give none."}, "hole_capture": {"reaction": "Be_C–v_C(-2) + h⁺ → Be_C–v_C(-1)", "centre": "attractive", "energy_released_eV": {"HSE06": 2.67, "DD-r²SCAN": 2.68, "HISS": 2.76, "r²SCAN": 2.32}, "barrier_rests_on_an_extended_curve_in": "HSE06 and r²SCAN", "barrier_on_the_curves_eV": {"HSE06": "over 2.5", "DD-r²SCAN": "not found, as the level stops moving", "HISS": "not found, as the level stops moving", "r²SCAN": "over 2.5"}, "Marcus's_barrier_eV": {"HSE06": "over 2.5", "r²SCAN": "over 2.5"}, "emitted_light_eV": {"HSE06": 2.59, "DD-r²SCAN": 2.6, "HISS": 2.76, "r²SCAN": 2.23}, "its_width_at_0_K_eV": {"HSE06": 0.1, "DD-r²SCAN": 0.06}, "absorbed_light_that_frees_the_carrier_eV": {"HSE06": 2.81, "DD-r²SCAN": 2.88, "HISS": 3.16, "r²SCAN": 2.44}, "doubts_on_the_cross_section": "In HSE06 the capture releases over three times its relaxation energy, where one vibration gives far too little, and other routes usually take over. An attractive centre often captures much faster through its hydrogen-like states.", "direct_multiphonon_cross_section_at_300_K_cm²": {"HSE06": "under 1e-24", "r²SCAN": "under 1e-24"}, "in_HSE06": {"coupling_eV_per_u½Å": 0.068, "coupling_taken_at": "Be_C–v_C(-1)", "Sommerfeld_factor_at_300_K": 32.0}}, "agreement_between_methods": {"the_level_lies": {"in the gap's upper half": "HSE06 and r²SCAN", "in the gap's lower half": "DD-r²SCAN and HISS"}, "the_electron's_capture_is": {"inverted": "HSE06, DD-r²SCAN, HISS and r²SCAN"}, "the_hole's_capture_is": {"inverted": "HSE06, DD-r²SCAN, HISS and r²SCAN"}, "range_of_λ_among_the_hybrids_as_percent_of_its_mean": 61}, "atoms_in_HSE06": {"orbital_that_takes_the_carrier": "By Löwdin's projections at x = 0.5 and one k-point, which can make like atoms differ, it has 25% on C1 (mostly p), 20% on C2 (mostly p), 13% on C6 (mostly p) and 13% on C5 (mostly p), and 6% on the half of the atoms that is furthest from the defect.", "bonds_and_near_distances_that_change_most_Å_from_-1_to_-2": ["C1–Be1 2.181 → 2.326", "C2–Be1 2.182 → 2.326", "C6–Be1 1.806 → 1.723", "C5–Be1 1.805 → 1.723", "C2–C1 2.614 → 2.669", "C7–C1 1.520 → 1.507", "C2–C8 1.520 → 1.507", "C4–Be1 1.735 → 1.723", "C7–C9 1.525 → 1.536"], "shortest_distances_between_a_vacancy's_neighbours_Å": ["C–Be 2.18 → 2.33 (2.52 in the perfect crystal)", "C–Be 2.18 → 2.33 (2.52 in the perfect crystal)", "Be–C 2.31 → 2.33 (2.52 in the perfect crystal)", "C–C 2.61 → 2.67 (2.52 in the perfect crystal)", "C–C 2.69 → 2.67 (2.52 in the perfect crystal)", "C–C 2.69 → 2.67 (2.52 in the perfect crystal)"], "columns": "atom | place at x = 0, in Å from the defect's middle | move to x = 1, in Å | moments at x = 0 and 1, in μB", "nearest_atoms": ["Be1 | 0.33 0.29 -0.33 | 0.05 0.13 -0.05 | 0.01 0.03", "C1 | 0.62 -1.21 1.22 | 0.01 -0.01 0.03 | 0.16 0.40", "C2 | -1.22 -1.21 -0.63 | -0.03 -0.01 -0.01 | 0.16 0.40", "C3 | -1.28 0.69 1.28 | 0.02 -0.02 -0.02 | 0.43 0.40", "C4 | 1.46 -0.38 -1.46 | 0.00 0.00 0.00 | 0.04 0.04", "C5 | 1.45 1.51 0.41 | 0.02 -0.01 0.01 | -0.07 0.04", "C6 | -0.41 1.51 -1.45 | -0.01 -0.01 -0.01 | -0.07 0.04", "C7 | 1.45 -0.29 2.10 | 0.01 -0.01 0.01 | 0.01 0.03", "C8 | -2.10 -0.29 -1.45 | -0.01 -0.01 -0.01 | 0.01 0.03", "C9 | 2.34 0.60 1.24 | 0.01 0.01 0.01 | -0.01 0.01"]}, "curves_in_HSE06": {"columns": "x | Q in u½Å | the cell's energy in eV above its own minimum, of Be_C–v_C(-1) | of Be_C–v_C(-2). Brackets mark a point that the curve leaves out, as one charge's electrons are changing their state there or before it, and a dash one that wasn't obtained.", "points": ["-4.45 | -2.42 | 2.678 | (3.169)", "-3.44 | -1.87 | 1.449 | 1.938", "-2.32 | -1.26 | 0.617 | 1.117", "-1.15 | -0.63 | 0.145 | 0.537", "0.00 | 0.00 | 0.000 | 0.134", "0.25 | 0.14 | 0.007 | 0.077", "0.50 | 0.27 | 0.027 | 0.035", "0.75 | 0.41 | 0.052 | 0.009", "1.00 | 0.54 | 0.080 | 0.000", "1.99 | 1.08 | (0.185) | 0.156", "2.92 | 1.59 | – | 0.616", "3.85 | 2.10 | – | 1.401", "4.86 | 2.64 | – | 2.580"]}, "host_crystal": {"primitive_cell_Å": ["0.0000 1.7799 -1.7799", "-1.7799 -1.7799 0.0000", "0.0000 1.7799 1.7799"], "supercell_matrix": [[-3, 0, 3], [-3, 0, -3], [-3, -6, -3]], "nearest_image_Å": 10.7, "means_over_directions_in_r²SCAN": {"optical_permittivity": 5.78, "static_permittivity": 5.78}, "masses_of_one_band_and_valley_in_HSE06": {"electron": {"density_of_states": 0.48, "harmonic_mean": 0.37}, "hole": {"density_of_states": 0.61, "harmonic_mean": 0.33}}}, "notes_on_the_results": {"notes_with_values_in_HSE06_unless_they_name_another_method": ["In HSE06, DD-r²SCAN, HISS and r²SCAN the level stops moving along the line before it reaches the conduction band. An excited state, which an extended curve may follow, or other motions could still take it there, so this doesn't show that electrons are captured slowly.", "In DD-r²SCAN and HISS the level stops moving along the line before it reaches the valence band. An excited state, which an extended curve may follow, or other motions could still take it there, so this doesn't show that holes are captured slowly.", "In DD-r²SCAN the carrier moves to other atoms on the way to the valence band, and the curves follow it. Its first orbital might still reach the band.", "In HISS and r²SCAN the carrier changes its orbital on the defect between the minima. The curves keep to one orbital, so barriers beyond that change are less sure."]}, "run_times": ["HSE06 relaxation and search for lower electronic states in our DFT code, 3 runs (215 atoms): 22 to 31 s each on one H100.", "HSE06 in our DFT code: both charges' relaxations, the points of both curves, and the searches for lower electronic states (215 atoms): 288 s on one H100.", "HSE06 relaxation of the perfect supercell, and band edges in the primitive cell, in our DFT code (216 atoms): 9 s on one H200.", "HSE06 electron–phonon couplings with the band edges in our DFT code (215 atoms): 161 s on one H100.", "DD-r²SCAN in our DFT code: both charges' relaxations, the points of both curves, and the searches for lower electronic states (215 atoms): 364 s on one H100.", "DD-r²SCAN relaxation of the perfect supercell, and band edges in the primitive cell, in our DFT code (216 atoms): 15 s on one H200.", "HISS in our DFT code: both charges' relaxations, the points of both curves, and the searches for lower electronic states (215 atoms): 280 s on one H100.", "HISS relaxation of the perfect supercell, and band edges in the primitive cell, in our DFT code (216 atoms): 27 s on one H200.", "r²SCAN in our DFT code: both charges' relaxations, the points of both curves, and the searches for lower electronic states (215 atoms): 1,473 s on 32 vCPUs (AMD EPYC 9755).", "r²SCAN relaxation of the perfect supercell, and band edges in the primitive cell, in our DFT code (216 atoms): 27 s on 32 vCPUs (Intel Xeon)."]}